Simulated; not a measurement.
{"formula": "Sc3RuSi3", "space_group": "Pnma", "property": "Mössbauer parameters", "of": {"nucleus": "99Ru"}, "method": {"name": "r²SCAN", "program": "dft", "known_error": "In our tests its isomer shifts missed 11 measured ones by 0.06 mm/s on average, of a range of 1.9."}, "notes": ["The parameters are for atoms at rest. Velocities are for the γ ray of 89.4 keV. The coupling is eQVzz, for the excited level's tabulated quadrupole moment Q of +231 mb (Stone, IAEA, INDC(NDS)-0833, 2021).", "The isomer shift is against Ru metal, from the density at the nucleus by a straight line that is fitted to the measured shifts of 11 sites. Four of those are complex ions, which we calculated in salts of our own choice. We haven't compared this nucleus's calculated couplings with measured ones."], "caution": "Some of these results are doubtful; see the notes after them.", "structure": {"cell": {"a": 11.701, "b": 3.988, "c": 10.267}, "sites": [["Sc", "4c", 0.0195, 0.25, 0.1226], ["Sc", "4c", 0.1049, 0.25, 0.4212], ["Sc", "4c", 0.2982, 0.25, 0.1605], ["Ru", "4c", 0.1778, 0.25, 0.89], ["Si", "4c", 0.0449, 0.25, 0.6949], ["Si", "4c", 0.3225, 0.25, 0.514], ["Si", "4c", 0.3424, 0.25, 0.7516]], "relaxed_in": "r²SCAN", "starting_structure": "a calculated one from the Materials Project"}, "values": {"sites": {"Ru": {"isomer_shift_mm_per_s": -0.24, "quadrupole_coupling_mm_per_s": -0.14, "Vzz_1e21_V_per_m2": -1.78, "asymmetry": 0.37, "Vzz_axis": "at 65° to its shortest bond (to Si)"}}}, "ground_state": {"method": "r²SCAN", "program": "dft", "energy_above_hull_meV_per_atom": 0, "magnetic_order": "none"}, "notes_on_the_results": {"notes": ["At Ru, a coarser mesh of k-points changes the quadrupole coupling by 0.01 mm/s.", "By Löwdin's projections, Ru's d orbitals hold 7.55 electrons, and dxy + dx²−y² − (dxz + dyz)/2 − dz² is +0.06, with z along the axis of Vzz. These counts move charge from anions to cations, so they compare only between sites with like neighbours, and to about 0.03 electron. A positive imbalance makes Vzz more positive, but uneven p orbitals, which aren't counted, often outweigh it."]}, "run_times": {"this_property": ["r²SCAN single point with electric field gradients, 2 runs (28 atoms): 15 s (108 k-points) and 19 s (216 k-points) on 16 vCPUs (AMD EPYC).", "r²SCAN single point (28 atoms, 216 k-points): 32 s on 16 vCPUs (AMD EPYC).", "Together these used 18 vCPU-minutes."]}}